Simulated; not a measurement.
{"formula": "MnFe2", "space_group": "I4_1/amd", "property": "magnetocrystalline anisotropy and orbital moments", "method": {"name": "r²SCAN with spin–orbit coupling, in the projected form, by second variation, summed by tetrahedra, without the spins' canting", "program": "dft", "known_error": "On 20 ferromagnetic metals in our tests, given their measured structures and orders, it had the measured easy direction for 16 and the anisotropy constant within a factor of two for 10, but another order can reverse its sign. r²SCAN has no unique form for spins that can tilt. On 60 random magnets with small cells, in the DFT code but with smearing, older PAW data and coarser k-meshes, the spin–orbit part in its multicollinear form, which we trust less, differed from the projected form's by a median of 21%, and had the other sign for 6."}, "notes": ["The anisotropy is for 0 K, and includes the dipolar energy. We haven't tested the orbital moments against measurements.", "The remaining notes are on the crystal's structure and ground state.", "r²SCAN puts the magnetic metals Cr, Fe and Co too low in energy beside many of their compounds, so one that has been made can seem unstable, most of all where that element is among its competing phases.", "r²SCAN can give a metal moments that are too large, or that the real one lacks, and can choose the wrong order.", "r²SCAN's large moments on Mn made several metals' volumes over 5% too large in our tests."], "structure": {"origin_choice": 2, "cell": {"a": 3.731, "c": 22.106}, "sites": [["Mn", "8e", 0, 0.25, 0.2906], ["Fe", "8e", 0, 0.25, 0.1247], ["Fe", "8e", 0, 0.25, 0.7973]], "relaxed_in": "r²SCAN", "starting_structure": "a calculated one from the Alexandria database"}, "values": {"anisotropy_constant_MJ_per_m3": -2.42, "anisotropy_energy_meV_per_magnetic_atom": -0.19, "easy_plane_at_right_angles_to": "c", "direction_is_clear_of_the_k_point_error": true, "orbital_moments_μB": {"spins along c": {"Mn": 0.006, "Fe1": 0.047, "Fe2": 0.048}, "spins along a": {"Mn": 0.005, "Fe1": 0.046, "Fe2": 0.048}}}, "ground_state": {"method": "r²SCAN", "program": "dft", "energy_above_hull_meV_per_atom": 101, "magnetic_order": "antiferromagnetic"}, "notes_on_the_results": {"notes": ["In the calculated order, spins are parallel out to 2.54 Å, and opposed in all of the Mn–Mn pairs at 2.59 Å and in none of the Fe1–Fe1 pairs at 2.64 Å. An element's sites are numbered as they come in the structure. The real crystal's pattern can be another.", "Spin–orbit coupling is added to the collinear state by second variation. In r²SCAN the spin moments within atomic spheres are Mn ±3.49, Fe1 ±3.04, Fe2 ±2.91 μB. The magnetic atoms are taken to be those of Mn, Fe1 and Fe2.", "The spins lie in the plane at right angles to c. Along c they cost 0.194 meV per magnetic atom more, so K = −2.42 MJ/m³, to within about 0.02 from the k-points and how they are summed.", "In meV per magnetic atom, the energy along a less that along c is made of +0.018 from spin–orbit coupling in second variation with smearing, −0.001 from removing the smearing and −0.211 from the dipolar fields between the atoms (without a sample's shape). Half the change in each element's spin–orbit energy is Mn +0.016, Fe +0.002. That splits what two elements cause together equally between them, and would add up to the first part if second order were exact.", "Orbital moments are means over a site's atoms, projected on orthogonalised (Löwdin) atomic orbitals, in second variation, and positive where parallel to the atom's spin.", "The dipolar part is summed over the spin density of the run without spin–orbit coupling. It leaves out each atom's field on itself, taking an atom to be all the points that lie nearest to it. With touching spheres as the atoms, it would be −0.210 meV per magnetic atom, in place of −0.211.", "In its projected form, r²SCAN sees the spin density only along the direction that is being tested, so a tilt of the spins away from that direction has no exchange field. Symmetry lets the spins cant when they lie along some of these directions. The projected form leaves out the energy of that canting, which can exceed the whole anisotropy, and reverse its sign.", "The finest k-mesh has 2,304 points. The directions' energies are summed on it by tetrahedra, which have no smearing but converge more slowly with the k-mesh. The density, the spin and orbital moments and the elements' shares have a Gaussian smearing of 0.1 eV. The PAW data and the cutoff, of 561 eV, are the defaults of the DFT code."]}, "run_times": {"this_property": ["r²SCAN single point (12 atoms, 288 k-points, spin-polarised): 51 s on 4 vCPUs (Intel Xeon).", "NumPy and SciPy, dipolar sum over the spin density: 9 s on 4 vCPUs (Intel Xeon).", "r²SCAN single point with force-theorem magnetic anisotropy, continued from the converged state (12 atoms, 288 k-points, 2,304-point k-mesh for the non-self-consistent bands, spin-polarised): 9.5 min on 4 vCPUs (Intel Xeon).", "Together these used 42 vCPU-minutes."]}}